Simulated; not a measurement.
{"material": "amorphous SiO₂/largely crystalline HfO₂ with an oxide layer of 50% Ba and 50% W", "family": "dipole layers between amorphous silica and largely crystalline hafnia", "design": {"dopant": "Ba", "codopant": "W", "share": 50}, "added_cations_1e14_per_cm2": {"Ba": 3.63, "W": 3.63}, "method": "Learned potentials made this structure. NEP89 quenched the two films, and PET-MAD relaxed them, and then, with every mass set to 25 u, melted the middle of the stack at 5000 K, held it at 3200 K for 4.5 ps, cooled it to 1400 K in 9 ps and then to 100 K, and relaxed it. r²SCAN at 500 eV (PAW, Γ point, dipole correction) then relaxed it for up to 12 steps, towards 0.12 eV/Å. Atoms tagged 0 stayed where the potentials put them, and those tagged 2 moved as one body. The undoped stacks' and crystalline oxides' values were calculated beforehand in the DFT code, with the same PAW files. A threshold shift is the vacuum step of a blank, which is the same stack with a layer of HfO₂, less this stack's.", "check_against_measurements": "This method missed its check: for six elements, differences between mean shifts were 0.32 V off, where 0.25 was allowed and predicting no change gives 0.44. That supports a large change's direction, and not its size. The other quantities are unchecked. No measured shift was compared for Ba. No measured shift was compared for W.", "limits": "There is no silicon channel, gate metal or fixed charge, and the layer was put at the interface by hand. The potentials have no explicit long-range electrostatics. PET-MAD's energies favour large dipoles more than r²SCAN's do, so it probably exaggerates differences between layers. The slab's free faces can set its gap. The melt's height is fixed by an assumed volume for each oxide, which the added thickness mostly repeats.", "note": "This is one small glass. Its step scatters from glass to glass by 0.6 to 1.2 V, depending on the layer, so only the mean of many is a prediction. A state's shares are as the DFT code divides it among the atoms, and another division would give other shares.", "zero_of_the_shifts": "The blank only adds HfO₂ to HfO₂, which should shift nothing, yet its vacuum step lies 0.26 ± 0.05 V from that of the stack with no layer, for an unknown cause. So the zero of these shifts is unsure by about that much, and those from the blank were mostly more negative than the measured ones.", "threshold_shift_of_all_cells_V": {"mean": -0.804, "standard_error": 0.086, "cells": 128, "mean_from_the_stack_with_no_layer": -0.54}, "r2SCAN": {"vacuum_step_hafnia_less_silica_eV": -2.017, "slab_gap_eV": 2.757, "highest_filled_state_shares": {"Si": 0.04, "O": 0.94, "Hf": 0.0, "Ba": 0.01, "W": 0.0}, "lowest_empty_state_shares": {"Si": 0.02, "O": 0.38, "Hf": 0.01, "Ba": 0.0, "W": 0.6}, "threshold_shift_V": 0.323, "largest_force_left_eV_per_angstrom": 0.114, "dopants": {"Ba": {"effective_coordination_number": 5.32, "oxygen_bond_angstrom": 2.702, "share_of_its_oxygens_on_Si": 0.57, "share_of_its_oxygens_on_Hf": 0.24}, "W": {"effective_coordination_number": 4.12, "oxygen_bond_angstrom": 1.822, "share_of_its_oxygens_on_Si": 0.18, "share_of_its_oxygens_on_Hf": 0.35}}, "Si_O_Si_bridges": 42, "oxygens_on_one_Si": 12, "O_O_bonds": 0}, "structure_from_the_learned_potentials": {"cell_angstrom": [10.5, 10.5, 30.0], "elements": "Si O O O O O Si O O O O O Si Si O Si O O O Si O O O Si O Si Si Si O O Si Si O Si Si Si O O O Si Si O Si O O Si O O O O O Si O Si O O O O Si O Si O Si O O O O O O O O O O O O O O O Hf Hf O O O O O Hf Hf Hf Hf O O O O O O O Hf O Hf Hf O Hf O Hf Hf O O O O O Hf O O O O O O Hf O O O Hf O O Hf Hf O Hf O O Hf O Hf Hf O Hf O O O O O O Hf Hf Ba W W Ba O W O O O O O O O O O W O O O O Ba O O Ba", "tags": "110111110011111110000100100001110110001000001000001010101010001011100111111222121221212111212211212222212221112112122112121111122212212211122211111111111111111111111111", "positions_angstrom": [[0.198, 2.092, 11.575], [4.895, 4.586, 16.505], [5.498, 1.942, 7.673], [3.571, 4.119, 12.502], [9.616, 2.842, 12.531], [3.547, 7.584, 10.019], [2.481, 6.613, 9.326], [6.381, 8.217, 14.858], [8.62, 5.064, 6.574], [3.021, 6.167, 7.88], [3.897, 1.479, 12.356], [9.948, 5.706, 11.021], [4.788, 8.559, 10.452], [8.747, 4.064, 13.077], [2.39, 5.295, 10.259], [8.662, 3.445, 15.996], [7.753, 4.585, 11.86], [2.45, 4.68, 5.671], [6.457, 4.384, 7.902], [3.416, 8.642, 6.134], [3.221, 0.674, 7.313], [8.151, 5.723, 9.186], [1.993, 8.897, 6.93], [6.089, 3.212, 6.851], [7.833, 0.225, 19.745], [8.752, 9.887, 7.196], [2.376, 6.126, 6.365], [6.188, 8.374, 7.685], [5.011, 3.895, 5.848], [3.99, 1.844, 9.803], [10.471, 6.292, 12.457], [4.697, 0.943, 11.004], [9.232, 0.253, 5.896], [8.325, 5.827, 10.798], [4.401, 3.053, 16.246], [0.744, 7.982, 7.457], [3.233, 3.182, 7.666], [9.786, 8.64, 7.368], [1.116, 7.49, 9.001], [7.53, 5.58, 7.689], [8.826, 3.444, 6.475], [0.48, 1.343, 7.514], [0.002, 1.269, 5.954], [3.533, 9.895, 5.104], [1.488, 5.659, 12.643], [3.462, 3.5, 6.067], [7.404, 2.807, 6.003], [4.726, 8.61, 7.068], [8.807, 0.345, 8.515], [3.287, 2.171, 5.16], [4.622, 2.836, 14.611], [3.953, 1.818, 8.215], [0.377, 0.596, 12.021], [2.821, 0.724, 5.707], [1.448, 3.142, 11.476], [9.991, 2.781, 5.547], [4.013, 10.001, 10.549], [9.069, 2.975, 8.017], [2.19, 4.547, 11.683], [6.768, 6.92, 7.267], [9.789, 1.638, 8.574], [0.836, 6.633, 6.527], [3.592, 2.691, 13.372], [7.237, 9.408, 7.022], [5.266, 8.185, 11.898], [10.154, 2.014, 10.051], [9.595, 5.4, 13.575], [3.229, 7.18, 5.453], [1.272, 0.677, 5.193], [7.69, 7.118, 11.435], [8.041, 3.562, 14.464], [5.977, 8.561, 9.293], [9.184, 5.417, 21.293], [4.098, 7.06, 19.141], [3.778, 7.094, 15.306], [10.159, 5.413, 24.847], [2.102, 5.419, 24.886], [7.67, 3.671, 23.078], [6.818, 1.27, 18.111], [0.954, 0.163, 24.467], [8.756, 1.988, 21.366], [10.197, 3.662, 22.889], [2.103, 8.912, 24.886], [3.698, 3.783, 19.213], [4.904, 5.425, 24.828], [6.072, 10.351, 20.845], [3.535, 8.917, 23.351], [9.872, 3.541, 20.686], [9.949, 7.181, 20.68], [6.617, 8.469, 20.82], [4.905, 1.924, 24.829], [1.315, 7.011, 20.247], [10.196, 7.165, 22.89], [4.945, 7.169, 22.869], [6.121, 2.099, 20.042], [6.235, 5.324, 20.09], [8.787, 5.42, 23.374], [3.99, 9.739, 14.222], [8.787, 1.92, 23.374], [0.955, 7.165, 24.468], [7.672, 7.172, 23.078], [6.195, 0.173, 24.461], [4.904, 8.922, 24.825], [4.25, 6.366, 17.05], [0.956, 3.664, 24.468], [2.416, 0.165, 23.068], [4.944, 3.668, 22.873], [5.304, 2.05, 17.126], [10.283, 9.495, 16.576], [3.793, 5.462, 21.25], [6.197, 3.672, 24.461], [8.602, 3.759, 19.222], [8.415, 4.88, 16.707], [7.344, 5.422, 24.891], [3.532, 2.118, 21.177], [2.419, 3.668, 23.071], [10.16, 8.921, 24.846], [5.031, 3.586, 20.682], [5.317, 10.365, 19.046], [2.106, 1.914, 24.886], [2.108, 8.6, 17.69], [6.197, 7.172, 24.458], [2.58, 0.319, 19.021], [4.074, 8.938, 21.008], [5.276, 7.034, 20.818], [3.717, 9.187, 18.969], [1.146, 4.077, 19.801], [3.536, 1.917, 23.354], [7.347, 1.924, 24.896], [7.668, 0.174, 23.079], [2.313, 2.224, 19.564], [7.344, 8.924, 24.892], [3.535, 5.42, 23.354], [9.619, 0.262, 20.7], [2.416, 7.168, 23.066], [8.786, 8.923, 23.372], [9.175, 8.902, 21.337], [7.078, 10.044, 17.041], [10.364, 3.368, 15.806], [4.943, 0.17, 22.872], [10.164, 1.914, 24.842], [10.195, 0.161, 22.887], [2.476, 5.569, 19.561], [7.776, 5.415, 18.549], [5.721, 6.222, 13.204], [0.941, 10.091, 17.672], [3.206, 9.007, 15.556], [0.254, 6.579, 16.052], [2.409, 5.793, 17.596], [6.89, 8.323, 16.521], [2.376, 0.146, 16.229], [6.33, 6.8, 17.557], [0.571, 1.733, 20.453], [1.689, 8.436, 14.845], [9.085, 6.764, 18.938], [2.134, 2.48, 14.104], [0.244, 0.863, 14.877], [2.82, 2.82, 16.602], [8.508, 7.746, 16.37], [1.18, 2.033, 15.687], [10.398, 7.843, 12.649], [6.248, 0.816, 11.171], [4.576, 8.699, 17.049], [8.102, 2.227, 16.874], [8.07, 9.615, 11.758], [0.102, 9.738, 19.26], [0.752, 1.51, 17.565], [1.985, 9.316, 12.338]]}, "structure_after_r2SCAN": {"cell_angstrom": [10.5, 10.5, 30.0], "elements": "Si O O O O O Si O O O O O Si Si O Si O O O Si O O O Si O Si Si Si O O Si Si O Si Si Si O O O Si Si O Si O O Si O O O O O Si O Si O O O O Si O Si O Si O O O O O O O O O O O O O O O Hf Hf O O O O O Hf Hf Hf Hf O O O O O O O Hf O Hf Hf O Hf O Hf Hf O O O O O Hf O O O O O O Hf O O O Hf O O Hf Hf O Hf O O Hf O Hf Hf O Hf O O O O O O Hf Hf Ba W W Ba O W O O O O O O O O O W O O O O Ba O O Ba", "tags": "110111110011111110000100100001110110001000001000001010101010001011100111111222121221212111212211212222212221112112122112121111122212212211122211111111111111111111111111", "positions_angstrom": [[0.344, 2.096, 11.534], [5.013, 4.713, 16.325], [5.498, 1.942, 7.673], [3.629, 4.224, 12.511], [9.658, 2.703, 12.476], [3.532, 7.689, 9.95], [2.5, 6.659, 9.304], [6.617, 8.47, 14.553], [8.62, 5.064, 6.574], [3.021, 6.167, 7.88], [3.942, 1.594, 12.335], [9.998, 5.838, 10.986], [4.807, 8.583, 10.432], [8.817, 3.959, 12.966], [2.484, 5.37, 10.267], [8.78, 3.576, 15.856], [7.864, 4.513, 11.747], [2.45, 4.68, 5.671], [6.457, 4.384, 7.902], [3.416, 8.642, 6.134], [3.221, 0.674, 7.313], [8.179, 5.745, 9.17], [1.993, 8.897, 6.93], [6.089, 3.212, 6.851], [8.118, 0.379, 19.544], [8.752, 9.887, 7.196], [2.376, 6.126, 6.365], [6.188, 8.374, 7.685], [5.011, 3.895, 5.848], [4.012, 1.854, 9.801], [10.477, 6.294, 12.475], [4.72, 0.984, 11.013], [9.232, 0.253, 5.896], [8.367, 5.828, 10.77], [4.505, 3.164, 16.221], [0.744, 7.982, 7.457], [3.233, 3.182, 7.666], [9.786, 8.64, 7.368], [1.11, 7.501, 9.006], [7.53, 5.58, 7.689], [8.826, 3.444, 6.475], [0.48, 1.343, 7.514], [0.002, 1.269, 5.954], [3.533, 9.895, 5.104], [1.553, 5.796, 12.617], [3.462, 3.5, 6.067], [7.404, 2.807, 6.003], [4.726, 8.61, 7.068], [8.807, 0.345, 8.515], [3.287, 2.171, 5.16], [4.683, 2.868, 14.596], [3.953, 1.818, 8.215], [0.793, 0.687, 12.032], [2.821, 0.724, 5.707], [1.458, 3.289, 11.466], [9.991, 2.781, 5.547], [4.057, 10.028, 10.592], [9.069, 2.975, 8.017], [2.251, 4.649, 11.685], [6.768, 6.92, 7.267], [9.789, 1.638, 8.574], [0.836, 6.633, 6.527], [3.661, 2.782, 13.35], [7.237, 9.408, 7.022], [5.265, 8.124, 11.862], [10.256, 1.961, 10.036], [9.696, 5.252, 13.496], [3.229, 7.18, 5.453], [1.272, 0.677, 5.193], [7.678, 7.052, 11.479], [8.091, 3.513, 14.359], [5.993, 8.569, 9.291], [9.475, 5.608, 21.058], [4.35, 7.235, 18.908], [4.068, 7.261, 15.089], [10.449, 5.594, 24.61], [2.392, 5.599, 24.65], [7.96, 3.851, 22.842], [7.045, 1.395, 17.961], [1.244, 0.344, 24.23], [9.056, 2.174, 21.13], [10.487, 3.843, 22.653], [2.393, 9.093, 24.65], [3.996, 4.002, 18.966], [5.194, 5.605, 24.591], [6.366, 10.498, 20.664], [3.825, 9.098, 23.115], [10.163, 3.727, 20.434], [10.2, 7.386, 20.429], [6.888, 8.614, 20.616], [5.195, 2.105, 24.593], [1.565, 7.159, 20.049], [10.486, 7.345, 22.654], [5.235, 7.35, 22.633], [6.388, 2.238, 19.882], [6.486, 5.503, 19.858], [9.077, 5.601, 23.138], [4.155, 9.88, 13.926], [9.077, 2.101, 23.137], [1.245, 7.346, 24.232], [7.962, 7.353, 22.842], [6.485, 0.353, 24.225], [5.194, 9.103, 24.589], [4.452, 6.518, 16.837], [1.246, 3.845, 24.232], [2.706, 0.345, 22.832], [5.234, 3.848, 22.637], [5.479, 2.21, 17.07], [10.549, 9.489, 16.427], [4.06, 5.639, 21.026], [6.487, 3.852, 24.225], [8.893, 3.988, 18.984], [8.478, 5.035, 16.476], [7.634, 5.603, 24.654], [3.767, 2.328, 20.895], [2.709, 3.848, 22.835], [10.45, 9.102, 24.609], [5.272, 3.74, 20.455], [5.605, 10.496, 18.864], [2.396, 2.095, 24.649], [2.391, 8.7, 17.507], [6.487, 7.353, 24.222], [2.836, 0.458, 18.783], [4.337, 9.095, 20.795], [5.526, 7.198, 20.59], [3.995, 9.361, 18.758], [1.416, 4.237, 19.504], [3.826, 2.098, 23.118], [7.637, 2.104, 24.66], [7.958, 0.355, 22.843], [2.579, 2.423, 19.178], [7.634, 9.104, 24.655], [3.825, 5.6, 23.117], [9.922, 0.444, 20.473], [2.706, 7.348, 22.83], [9.076, 9.104, 23.136], [9.425, 9.093, 21.12], [7.313, 10.21, 16.81], [10.484, 3.54, 15.739], [5.233, 0.351, 22.636], [10.454, 2.095, 24.606], [10.485, 0.342, 22.65], [2.728, 5.745, 19.336], [7.993, 5.612, 18.342], [5.821, 6.143, 13.165], [1.198, 10.13, 17.511], [3.443, 9.184, 15.312], [0.42, 6.724, 15.824], [2.617, 5.969, 17.379], [7.077, 8.513, 16.246], [2.552, 0.265, 16.015], [6.524, 6.984, 17.29], [0.85, 1.905, 20.146], [1.937, 8.524, 14.671], [9.331, 6.947, 18.69], [2.21, 2.645, 14.104], [0.246, 1.028, 14.83], [2.942, 2.885, 16.711], [8.677, 7.901, 16.102], [1.233, 2.153, 15.619], [10.318, 7.791, 12.915], [6.263, 0.828, 11.218], [4.816, 8.933, 16.791], [8.312, 2.362, 16.776], [7.76, 9.517, 12.17], [0.395, 9.772, 19.114], [0.875, 1.547, 17.433], [1.955, 9.134, 12.133]]}, "run_times": ["melt and quench of 2 cells with the learned potential PET-MAD, 64 runs (168 atoms): 2,217 to 6,016 s each on 4 vCPUs (AMD EPYC, Intel Xeon).", "r²SCAN relaxation, 128 runs (168 atoms): 144 to 1,282 s each on 16 vCPUs (AMD EPYC, Intel Xeon).", "HSE06 single point, 4 runs (168 atoms): 447 to 1,241 s each on 16 vCPUs (AMD EPYC, Intel Xeon)."]}